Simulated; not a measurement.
{"material": "amorphous Ti₅₃Ta₃₆Al₁₁ oxide", "family": "amorphous high-κ oxides", "design": {"base": "Ti", "second": "Ta", "second_percent": 36, "third": "Al", "third_percent": 11, "fourth": null, "fourth_percent": 0, "nitrogen": 0}, "nominal_atomic_percent": {"Al": 3.52, "O": 68.0, "Ta": 11.52, "Ti": 16.96}, "method": "One cell of this glass, which learned potentials quenched from the melt and DFT then relaxed. One cell's values scatter about the glass's. Springs kept the hot anions from pairing. So fast a quench leaves more disorder than a real glass has, and the composition may really crystallise or unmix. VASP then calculated the cells in r²SCAN+rVV10 at one k-point, without spin. A cell counts as relaxed if no force is over 0.15 eV/Å. A learned potential proposes how the ions follow a strain or a field, and directions in which it slides are pinned. That can leave one cell's modulus a fifth too high. The moduli are Voigt's averages, an upper bound. Neighbours are counted within 1.32 times the cation's usual distance to its three nearest anions, and their means are over the cations. The mean bond length averages each kind of bond's median. The formation energy is from the elements' crystals and molecules, whose runs had their own cutoff and k-meshes, with no correction. The electrons' responses are plain r²SCAN's. The spectrum is of independent electrons on a finer mesh, with the empty bands raised by HSE06's shift. Tauc's line is fitted where α is 30,000 to 200,000 per cm, and no gap is given where it ends well below the cells' lowest transitions. The index is at 633 nm, from ε∞ in a finite field, with that spectrum's dispersion.", "check_against_measurements": {"summary": "Against measurements on dense films and bulk glasses of oxides and oxynitrides, this method's mean error, and its root-mean-square error in a change, were: density 1% low and 5% (45 cases); Young's modulus 18% low and 21% (29 cases); index 1% high and 3% (34 cases); dielectric constant κ 3% low and 37% (76 cases); Tauc gap 13% low and 23% (31 cases, and 1 with no value). Over amorphous materials of all sorts, they were 1% high and 2% for 50 bond lengths, and 1% high and 13% for 53 coordination numbers. No formation energy or thermal conductivity was compared.", "properties": {"density": {"bar": "met", "least_change_taken_as_resolved": "12%"}, "Young's modulus": {"bar": "missed, with an error in a change of 21% (23% among films), against a bar of 11% and 64% for predicting no change", "least_change_taken_as_resolved": "26%"}, "refractive index": {"bar": "missed, with an error in a change of 4.1% among films, against a bar of 3.5% and 19% for predicting no change", "least_change_taken_as_resolved": "7%"}, "dielectric constant κ": {"bar": "missed, with an error in a change of 37% (45% among films), against a bar of 15% and 90% for predicting no change", "least_change_taken_as_resolved": "57%"}, "Tauc gap": {"bar": "missed, with an error in a change of 23%, against a bar of 9% and 39% for predicting no change", "least_change_taken_as_resolved": "26%"}, "mean bond length": {"bar": "missed, with an error in a change of 2.7% among films, against a bar of 2% and 22% for predicting no change", "least_change_taken_as_resolved": "4%"}, "mean coordination number": {"bar": "missed, with an error in a change of 13% (15% among films), against a bar of 10% and 69% for predicting no change", "least_change_taken_as_resolved": "17%"}}}, "atoms_in_the_cell": {"Al": 4, "O": 70, "Ta": 12, "Ti": 17}, "density_g_per_cm3": 5.178, "youngs_modulus_gpa": 89.441, "mean_coordination": 5.242, "mean_bond_length_angstrom": 1.907, "formation_energy_ev_per_atom": -3.166, "bulk_modulus_gpa": 85.301, "shear_modulus_gpa": 33.745, "failures": [], "structure_from_the_learned_potential": {"cubic_cell_side_angstrom": 11.049, "positions_angstrom": {"Al": [[6.729, 3.275, 8.633], [4.748, 7.291, 2.126], [6.736, 4.991, 1.289], [8.837, 1.235, 8.951]], "O": [[5.249, 3.854, 9.359], [10.267, 4.81, 8.389], [7.263, 1.806, 9.487], [0.146, 2.667, 3.019], [0.756, 3.792, 5.482], [8.271, 10.616, 8.982], [6.629, 1.045, 2.004], [2.265, 3.793, 2.738], [10.6, 1.702, 5.476], [9.147, 4.597, 5.831], [4.058, 5.122, 4.665], [5.68, 0.19, 7.791], [9.359, 9.125, 7.096], [5.366, 9.354, 9.206], [8.405, 1.87, 3.734], [1.454, 0.304, 6.726], [2.363, 1.203, 9.409], [7.684, 10.192, 5.142], [1.362, 1.806, 0.748], [6.791, 9.788, 0.021], [0.65, 3.764, 10.502], [4.589, 5.788, 7.323], [7.909, 5.661, 0.153], [4.052, 8.396, 0.86], [1.638, 6.833, 10.547], [0.449, 8.512, 5.294], [10.368, 7.255, 8.902], [0.851, 0.25, 2.922], [1.398, 6.102, 4.545], [9.056, 2.259, 7.567], [0.812, 8.433, 2.185], [0.832, 2.753, 7.701], [9.412, 9.189, 10.969], [6.631, 3.262, 0.922], [3.059, 6.444, 2.268], [8.791, 7.379, 4.799], [5.209, 5.567, 1.827], [4.835, 3.118, 2.821], [9.511, 1.174, 1.563], [0.527, 5.655, 1.852], [6.252, 2.765, 7.034], [5.367, 10.057, 3.468], [8.077, 9.995, 2.59], [3.648, 3.1, 0.359], [4.936, 7.582, 3.87], [4.194, 10.593, 5.97], [9.331, 3.591, 1.118], [10.262, 5.766, 10.772], [6.669, 5.767, 5.303], [10.167, 1.537, 10.011], [7.947, 7.642, 9.255], [3.689, 0.923, 2.026], [3.483, 2.275, 6.746], [9.149, 7.362, 1.896], [2.579, 4.601, 9.292], [2.969, 9.48, 8.22], [3.216, 7.762, 5.811], [7.807, 5.124, 2.691], [0.135, 9.984, 9.038], [5.517, 8.335, 6.368], [2.648, 9.573, 3.841], [2.363, 1.774, 4.468], [9.988, 5.069, 3.495], [1.37, 6.36, 7.635], [7.697, 4.726, 8.624], [5.872, 1.304, 4.711], [5.189, 0.858, 10.665], [6.449, 7.708, 1.312], [5.035, 6.647, 10.036], [10.157, 10.277, 4.185]], "Ta": [[4.993, 6.485, 5.631], [5.151, 1.455, 6.394], [2.109, 1.697, 2.628], [5.066, 1.994, 1.132], [9.49, 8.942, 9.023], [10.2, 1.158, 3.795], [8.075, 8.84, 1.214], [10.259, 3.52, 6.976], [9.562, 5.566, 1.541], [1.695, 10.796, 8.452], [8.806, 5.951, 9.449], [0.738, 4.555, 3.745]], "Ti": [[1.658, 7.03, 1.33], [2.248, 2.902, 10.249], [4.319, 5.287, 9.052], [4.205, 9.249, 4.611], [3.972, 4.628, 2.937], [6.412, 10.997, 9.656], [9.13, 9.107, 5.341], [8.103, 2.245, 1.935], [6.808, 11.039, 3.735], [5.404, 8.276, 10.769], [1.531, 7.192, 6.007], [0.865, 5.716, 9.331], [10.665, 2.37, 0.403], [0.854, 9.447, 3.653], [8.355, 5.648, 4.562], [4.713, 9.539, 7.463], [1.737, 2.101, 6.213]]}}, "structure_relaxed_by_dft": {"cubic_cell_side_angstrom": 11.055, "positions_angstrom": {"Al": [[6.722, 3.279, 8.649], [4.745, 7.294, 2.096], [6.726, 4.963, 1.299], [8.853, 1.245, 8.936]], "O": [[5.244, 3.856, 9.383], [10.254, 4.81, 8.406], [7.292, 1.82, 9.503], [0.136, 2.665, 3.039], [0.742, 3.805, 5.489], [8.292, 10.631, 8.981], [6.62, 1.016, 1.995], [2.253, 3.792, 2.717], [10.591, 1.714, 5.49], [9.155, 4.634, 5.841], [4.041, 5.108, 4.648], [5.691, 0.214, 7.8], [9.344, 9.101, 7.106], [5.459, 9.354, 9.19], [8.401, 1.837, 3.711], [1.46, 0.313, 6.753], [2.362, 1.212, 9.422], [7.683, 10.211, 5.168], [1.355, 1.83, 0.766], [6.828, 9.834, 0.038], [0.647, 3.771, 10.499], [4.585, 5.783, 7.325], [7.899, 5.625, 0.167], [4.097, 8.426, 0.83], [1.609, 6.831, 10.566], [0.467, 8.519, 5.308], [10.354, 7.249, 8.918], [0.855, 0.255, 2.935], [1.377, 6.104, 4.541], [9.063, 2.264, 7.555], [0.802, 8.433, 2.207], [0.849, 2.796, 7.71], [9.446, 9.231, 10.99], [6.631, 3.237, 0.932], [3.046, 6.457, 2.228], [8.799, 7.397, 4.78], [5.199, 5.567, 1.8], [4.823, 3.118, 2.814], [9.538, 1.15, 1.557], [0.511, 5.618, 1.85], [6.248, 2.766, 7.05], [5.387, 10.055, 3.483], [8.106, 10.0, 2.617], [3.648, 3.098, 0.362], [4.916, 7.573, 3.847], [4.206, 10.606, 5.976], [9.333, 3.568, 1.126], [10.25, 5.75, 10.784], [6.66, 5.789, 5.293], [10.186, 1.537, 9.997], [7.942, 7.676, 9.336], [3.695, 0.897, 2.019], [3.488, 2.299, 6.768], [9.162, 7.363, 1.878], [2.583, 4.612, 9.312], [3.021, 9.5, 8.234], [3.2, 7.717, 5.788], [7.792, 5.144, 2.699], [0.145, 9.967, 9.029], [5.49, 8.358, 6.317], [2.663, 9.589, 3.865], [2.361, 1.799, 4.475], [9.98, 5.082, 3.498], [1.36, 6.34, 7.647], [7.677, 4.736, 8.637], [5.885, 1.316, 4.708], [5.191, 0.868, 10.641], [6.469, 7.717, 1.305], [5.039, 6.653, 10.036], [10.183, 10.277, 4.221]], "Ta": [[4.96, 6.474, 5.617], [5.148, 1.462, 6.392], [2.118, 1.703, 2.624], [5.054, 1.977, 1.119], [9.5, 8.957, 9.046], [10.209, 1.143, 3.807], [8.1, 8.86, 1.219], [10.269, 3.532, 6.969], [9.541, 5.553, 1.55], [1.716, 10.794, 8.475], [8.791, 5.959, 9.469], [0.728, 4.549, 3.735]], "Ti": [[1.607, 7.015, 1.335], [2.254, 2.924, 10.232], [4.321, 5.294, 9.057], [4.235, 9.243, 4.617], [3.963, 4.63, 2.91], [6.44, 11.008, 9.661], [9.127, 9.117, 5.352], [8.104, 2.183, 1.908], [6.823, 11.052, 3.75], [5.45, 8.28, 10.76], [1.513, 7.18, 6.013], [0.835, 5.708, 9.339], [10.673, 2.376, 0.388], [0.877, 9.451, 3.671], [8.349, 5.665, 4.569], [4.754, 9.566, 7.468], [1.748, 2.108, 6.225]]}}, "run_times": ["melt and quench on the learned potential PET-MAD-S 1.6 (with VASP's single points, to correct its pressure), 6 runs (97 to 103 atoms): 8,262 to 13,838 s each on 4 vCPUs (AMD EPYC).", "r²SCAN+rVV10 relaxation in VASP, 6 runs (97 to 103 atoms): 990 to 4,121 s each on 16 vCPUs (AMD EPYC, Intel Xeon).", "r²SCAN response to a field in VASP, 4 runs (97 to 103 atoms): 1,001 to 2,909 s each on 16 vCPUs (AMD EPYC, Intel Xeon).", "r²SCAN+rVV10 force constants in VASP, 4 runs (97 to 103 atoms): 676 to 1,886 s each on 16 vCPUs (AMD EPYC, Intel Xeon).", "r²SCAN+rVV10 elastic constants in VASP, 6 runs (97 to 103 atoms): 879 to 1,834 s each on 16 vCPUs (AMD EPYC, Intel Xeon).", "HSE06 levels in VASP, 4 runs (97 to 103 atoms): 216 to 411 s each on 16 vCPUs (AMD EPYC, Intel Xeon).", "r²SCAN optical spectrum in VASP, 4 runs (97 to 103 atoms): 844 to 1,207 s each on 16 vCPUs (AMD EPYC)."]}